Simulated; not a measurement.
{"formula": "CoAs2", "space_group": "P2_1/c", "property": "Bader charges", "method": {"name": "r²SCAN, with Bader's analysis of the density", "program": "our DFT code", "known_error": "In our tests on over 100 crystals, our DFT code's and VASP's mean charges of an element differed by 0.01 e in the median, and by about 0.3 e at most, in perchlorates, where our DFT code's match a calculation with all the electrons."}, "notes": ["A Bader charge is not an oxidation state: in a salt it's usually smaller, and in an alloy it also counts how the atoms share the space.", "Our own script averages the atoms' charges, and gives any maximum of the density on a bond between two like atoms of a non-metal or metalloid to those atoms."], "caution": "The crystal's structure or ground state is in some doubt; see the notes after the results.", "values": {"mean_charges_e": {"Co": 0.14, "As": -0.07}, "mean_basin_volumes_Å3": {"Co": 11.0, "As": 17.5}}, "structure": {"cell": {"a": 5.886, "b": 5.848, "c": 5.937, "beta": 115.78}, "sites": [["Co", "4e", 0.2286, 0.0012, 0.2157], ["As", "4e", 0.1571, 0.1344, 0.8259], ["As", "4e", 0.346, 0.6324, 0.1335]], "relaxed_in": "r²SCAN", "starting_structure": "a measured one from the Crystallography Open Database"}, "ground_state": {"method": "r²SCAN", "program": "our DFT code", "energy_above_hull_meV_per_atom": 0, "magnetic_order": "none"}, "notes_on_the_results": {"notes": ["The remaining notes are on the crystal's structure and ground state.", "In r²SCAN, a gap as narrow as this crystal's is often half the real one, or less."]}, "run_times": {"this_property": ["Our DFT code, r²SCAN single point with Bader charges (12 atoms, 192 k-points): 26 s on 4 vCPUs (AMD EPYC)."]}}